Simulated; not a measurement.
{"formula": "Ti", "space_group": "P6_3/mmc", "property": "sound speeds, the Debye temperature, and rough estimates of the thermal conductivity", "method": {"name": "Christoffel's equation for sound, starting from the crystal as relaxed in LDA", "program": "dft", "run_in": "LDA", "by_quantity": ["Debye temperature, longitudinal speed of sound, transverse speed of sound: LDA, from the elastic constants"], "in_general": "The elastic constants, from strained cells in the ground state's own method, give the speeds and the Debye temperature. Cahill's model gives the conductivity of a glass, and Slack's formula a rough one for the crystal, with no scattering calculated and the anharmonicity guessed from Poisson's ratio. In our test on 51 measured crystals, with r²SCAN's elastic constants, Slack's was typically off by a factor of 2.6, either way. The ground state's own program gives the stresses. Our own scripts fit the elastic constants to them, and apply the published formulas."}, "values": {"longitudinal_sound_speed_of_a_polycrystal_in_km/s": 6.13, "shear_sound_speed_of_a_polycrystal_in_km/s": 2.98, "Debye_mean_of_the_sound_speeds_in_km/s": 3.34, "highest_sound_speed_in_any_direction_in_km/s": 6.45, "lowest_sound_speed_in_any_direction_in_km/s": 2.72, "acoustic_impedance_of_a_polycrystal_in_MRayl": 30.2, "Debye_temperature_from_the_elastic_constants_in_K": 394, "least_lattice_thermal_conductivity_at_300_K_by_Cahill's_model_in_W/(m_K)": 0.92, "lattice_thermal_conductivity_at_300_K_by_Slack's_formula_in_W/(m_K)": null}, "structure": {"cell": {"a": 2.864, "c": 4.534}, "sites": [["Ti", "2c", "1/3", "2/3", 0.25]], "relaxed_in": "LDA", "starting_structure": "a measured one from the Crystallography Open Database"}, "notes_on_the_results": {"notes": ["Sound, from the elastic constants by the DFT code's LDA: in a polycrystal 6.13 km/s lengthwise and 2.98 in shear, from a bulk modulus of 127 GPa, a shear modulus of 43.8 GPa and a density of 4.94 g/cm³. Its acoustic impedance is 30.2 MRayl.", "The three waves' speeds in km/s are 6.19, 3.10 and 2.72 along a; 6.45, 2.72 and 2.72 along c. Over all directions they range from 2.72 to 6.45.", "Debye temperature: 394 K, from a mean speed of 3.34 km/s, which is over the single crystal's directions and weights the slowest waves most.", "Cahill's model gives 0.92 W/(m K) at 300 K for the conductivity that its lattice would have as a glass, which is roughly the least that it could have.", "In LDA it is a metal, whose electrons carry and scatter heat, so Slack's estimate is left out."]}, "run_times": {"this_calculation": ["LDA relaxation in a fixed cell for the elastic constants, 2 runs (2 atoms, 14,112 k-points, 1 step): 3 to 4 s each on 4 vCPUs (AMD EPYC).", "LDA relaxation in a fixed cell for the elastic constants, 2 runs (2 atoms, 14,112 k-points): 19 s (4 steps) and 31 s (3 steps) on 16 vCPUs.", "Together these used 14 vCPU-minutes."]}}